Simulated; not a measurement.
{"formula": "Ba4Ir6O19", "space_group": "I23", "property": "a calculation that gave no result", "of": {"calculation": "the vibrations' shifts with pressure"}, "method": {"name": "the vibrations' shifts with pressure, for the crystal as relaxed in r²SCAN", "program": "dft"}, "notes": ["The remaining notes are on the crystal's structure and ground state.", "Without a U, r²SCAN can turn an insulating oxide or halide with moments into a metal.", "The magnetic orders were compared without spin–orbit coupling, which is strong on Ir, and can change which is lowest.", "r²SCAN can give a metal moments that are too large, or that the real one lacks, and can choose the wrong order."], "caution": "The crystal's structure or ground state is in some doubt; see the notes after the results.", "structure": {"cell": {"a": 9.435}, "sites": [["Ba", "8c", 0.1544, 0.1544, 0.1544], ["Ir", "12e", 0.1597, 0.5, 0], ["O", "2a", 0, 0, 0], ["O", "12d", 0.3634, 0, 0], ["O", "24f", 0.0093, 0.2962, 0.6533]], "relaxed_in": "r²SCAN", "starting_structure": "a guess, made by putting other elements into another crystal's structure, and relaxing or resizing it with learned potentials"}, "ground_state": {"method": "r²SCAN", "program": "dft", "energy_above_hull_meV_per_atom": 0, "magnetic_order": "antiferromagnetic"}, "notes_on_the_results": {"notes": ["It was stopped before it finished.", "The remaining notes are on the crystal's structure and ground state.", "Spin–orbit coupling takes the ground state's density of states at the Fermi level from 0.28 to 0.46 per eV per atom.", "By the formula's charges, its Ir has four 5d electrons, and in an octahedron spin–orbit coupling usually leaves such an ion with no moment (J = 0). So the real crystal may well have no moments on Ir, and no order of them. In our tests K₂OsBr₆ and Ba₂YIrO₆ kept their moments even with the coupling, though both are really non-magnetic (Warzanowski et al., doi:10.1103/PhysRevB.108.125120, 2023; and Hammerath et al., arXiv:1707.06027, 2017).", "Spin–orbit coupling takes the ground state's largest spin moment from 0.44 to 0.22 μB."]}, "run_times": {"this_calculation": ["r²SCAN relaxation in a fixed cell, 7 runs (58 atoms, 108 k-points, spin-polarised): from 4.2 min (3 steps) to 7.7 min (8 steps) on 16 vCPUs (AMD EPYC), summing to 42 min.", "r²SCAN finite-difference Γ-point phonons with their ground state, unfinished (58 atoms, 108 k-points, spin-polarised): 20 h on 16 vCPUs (AMD EPYC).", "Together these used 331 vCPU-hours."]}}